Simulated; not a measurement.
{"formula": "Er3Fe5O12", "space_group": "Ia-3d", "property": "magnetic ground state among collinear orders", "method": {"name": "r²SCAN+U (U = 2.5 eV on Fe)", "program": "our DFT code", "known_error": "On oxides and halides with a U in our tests, it told rightly whether a magnet has a net moment or is an antiferromagnet in 158 of 184, missed measured ordered moments by 0.3 μB on average, and gave an order to 10 of 11 that really have none. Its competing phases and elements may have used any of our builds. Put on one zero, their energies agreed within 0.13 meV per atom in nine of ten, but about one magnetic run in fifty ended in another state."}, "notes": ["The moments are spins alone, and a site's is that within a sphere whose radius is about 0.4 of its atom's shortest bond.", "A label such as Fe1 counts that element's sites, in the structure's order.", "Er is calculated as trivalent, with its 4f electrons held in the core, so their moment and levels are left out. Its PAW file is pslibrary's, regenerated with an added f projector that was set by agreement with VASP.", "In our tests on oxides, the gap in r²SCAN with a U missed measured ones by 0.5 eV on average, and was about as often too wide as too narrow."], "caution": "Some of these results are doubtful; see the notes after them.", "structure": {"cell": {"a": 12.313}, "sites": [["Er", "24c", 0.125, 0, 0.25], ["Fe", "16a", 0, 0, 0], ["Fe", "24d", 0.375, 0, 0.25], ["O", "96h", 0.0261, 0.0582, 0.6511]], "relaxed_in": "r²SCAN+U (U = 2.5 eV on Fe)", "starting_structure": "a calculated one from the Materials Project"}, "values": {"magnetic_order_without_4f_moments": "ferrimagnetic", "kind_of_order_is_decided_in_this_method": true, "net_moment_without_4f_moments_μB_per_formula_unit": 5.0, "magnetisation_without_4f_moments_T": 0.25, "site_moments_without_4f_moments_μB": {"Fe1": -3.97, "Fe2": 3.71, "O": 0.07}, "list_of_orders": [{"order": "the ground state's order (spins opposed in all of the Fe1–Fe2 pairs at 3.45 Å, none of the Fe2–Fe2 pairs at 3.78 Å and none of the Fe1–Fe1 pairs at 5.35 Å)", "energy_meV_per_magnetic_atom": -184}, {"order": "spins opposed in 5/6 of the Fe1–Fe2 pairs at 3.45 Å, 1/4 of the Fe2–Fe2 pairs at 3.78 Å and 1/4 of the Fe1–Fe1 pairs at 5.35 Å", "energy_meV_per_magnetic_atom": -161}, {"order": "spins opposed in 3/4 of the Fe1–Fe2 pairs at 3.45 Å, half of the Fe2–Fe2 pairs at 3.78 Å and 5/8 of the Fe1–Fe1 pairs at 5.35 Å", "energy_meV_per_magnetic_atom": -151}, {"order": "parallel spins", "energy_meV_per_magnetic_atom": 0}]}, "ground_state": {"method": "r²SCAN+U", "program": "our DFT code", "energy_above_hull_meV_per_atom": 4}, "notes_on_the_results": {"notes": ["By their coarse meshes of k-points, the list's energies can be several meV off.", "Spins are opposed in all of the Fe1–Fe2 pairs at 3.44 Å and in none of the Fe2–Fe2 pairs at 3.77 Å.", "This is the lowest state found from 78 collinear starts. The list's distances and energies, per Fe, are from rougher runs with fewer k-points, on the structure relaxed from parallel spins. With the two compared states relaxed and with the full k-points, this state lies 190 meV per Fe below parallel spins. The list leaves out further states, from −149 up."]}}